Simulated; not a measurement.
{"formula": "Si(NH3)2F4·2NH3", "space_group": "Cmce", "property": "effective masses", "method": {"name": "r²SCAN+rVV10 without spin–orbit coupling or phonons, as the bare bands' conductivity masses, averaged over each edge's carriers at 300 K", "program": "The DFT code and BoltzTraP2 26.3.1"}, "notes": ["A carrier's mass is the harmonic mean over directions.", "The distance to the next band is the least at one k-point, among the states within 0.1 eV of the edge.", "Values are capped at 50 mₑ. A heavier mass is only rough, and the interpolation's noise can make it far too light.", "The remaining notes are on the crystal's structure and ground state.", "In a crystal of molecules, the gap in r²SCAN+rVV10 was typically 35 to 45% narrower than by G₀W₀ in our tests."], "caution": "Some of these results are doubtful; see the notes after them.", "structure": {"cell": {"a": 6.957, "b": 8.023, "c": 12.805}, "sites": [["Si", "4a", 0, 0, 0], ["N", "8f", 0, 0.1062, 0.3049], ["N", "8f", 0, 0.1885, 0.0876], ["H", "8f", 0, 0.1536, 0.167], ["H", "8f", 0, 0.2168, 0.3435], ["H", "16g", 0.1171, 0.0423, 0.3304], ["H", "16g", 0.1177, 0.2379, 0.5757], ["F", "16g", 0.172, 0.087, 0.9238]], "relaxed_in": "r²SCAN+rVV10", "starting_structure": "a calculated one from the Materials Project"}, "values": {"electron_mass_mₑ": 0.56, "electron_masses_by_direction_mₑ": {"along c": 0.55, "along b": 0.57, "along a": 0.57}, "electron_density_of_states_mass_mₑ": 0.56, "effective_density_of_conduction_states_at_300_K_per_cm3": 1e+19, "conduction_bottom_at": "Γ", "distance_to_the_next_conduction_band_eV": 0.73, "hole_mass_mₑ": 6.0, "hole_masses_by_direction_mₑ": {"along c": 2.5, "along a": 12, "along b": "over 50"}, "hole_density_of_states_mass_mₑ": 12, "effective_density_of_valence_states_at_300_K_per_cm3": 1e+21, "valence_top_at": "Γ", "distance_to_the_next_valence_band_eV": 0.0}, "ground_state": {"method": "r²SCAN+rVV10", "program": "dft", "energy_above_hull_meV_per_atom": 0, "magnetic_order": "none"}, "notes_on_the_results": {"notes": ["Holes, whose edge lies at Γ: 2.48 mₑ along c, 12.3 along a and 81 along b, with a harmonic mean of 6.05. Their density-of-states mass, with all bands and valleys, is 11.9 mₑ. At the edge's own wavevector, the next band lies 0.17 eV lower. Among the states within 0.1 eV of the edge, that vertical distance falls to zero."], "on_the_method": {"known_error": "We have no test on crystals of molecules or on bands as narrow as its holes', whose masses depend strongly on the functional, and whose real carriers often hop as small polarons."}}, "run_times": {"this_property": ["r²SCAN+rVV10 single point with band energies, 6 runs (42 atoms, 30 k-points): from 7 s (bands at 4 k-points) to 51 s (bands at 320 k-points) on 16 vCPUs, summing to 1.9 min.", "r²SCAN+rVV10 single point with band energies (42 atoms, 30 k-points, bands at 1 k-point): 15 s on 4 vCPUs (Intel Xeon).", "BoltzTraP2, band interpolation and Boltzmann transport (42 atoms, 6 bands, 458 irreducible k-points): 9 s on 4 vCPUs (AMD EPYC).", "Together these used 32 vCPU-minutes."]}}